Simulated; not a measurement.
{"formula": "LiCoF4", "space_group": "P2_1/c", "property": "refractive index and optical absorption", "method": {"name": "r²SCAN+U by independent particles, moved to HSE06's gap, without excitons, local fields, phonons or spin–orbit coupling", "program": "dft", "known_error": "We have no test on magnets, and in our tests on 54 other crystals with direct gaps over 1.2 eV, it missed the refractive index measured below the gap by 3% on average."}, "notes": ["In a magnet one shift for all transitions is crude, and those within an ion's own shell, which colour many such crystals, are missing.", "The onsets share the error of HSE06's gap. In our tests on 44 magnetic insulators of 3d metals, HSE06 missed the measured gap, mostly an edge of absorption, by 0.7 eV on average, and was usually too wide.", "The remaining notes are on the crystal's structure and ground state.", "In our tests on five chlorides and bromides, the gap in r²SCAN with a U was up to 1.5 eV too narrow. We have tested no fluoride, whose gap may be several eV too narrow.", "r²SCAN+U can choose the wrong magnetic order, or give one to a crystal that really has none."], "structure": {"cell": {"a": 5.431, "b": 4.653, "c": 5.567, "beta": 114.67}, "sites": [["Li", "2a", 0, 0, 0], ["Co", "2d", 0.5, 0, 0.5], ["F", "4e", 0.1739, 0.1853, 0.3678], ["F", "4e", 0.3541, 0.7078, 0.6607]], "relaxed_in": "r²SCAN+U (U = 2.3 eV on Co)", "starting_structure": "a measured one from the Crystallography Open Database"}, "values": {"refractive_index_at_long_wavelengths": 1.59, "electronic_permittivity": 2.53, "refractive_index_at_589_nm": 1.62, "refractive_index_at_589_nm_by_polarisation": {"at 3° from c": 1.57, "along b": 1.6, "nearly perpendicular to the bc plane": 1.7}, "birefringence_at_long_wavelengths": 0.119, "birefringence_at_589_nm": 0.133, "abbe_number": 26, "onset_of_direct_absorption_at_1_per_μm_eV": 4.42, "onset_above_band_gap_eV": 0.01, "onset_of_direct_absorption_at_10_per_μm_eV": 4.46, "direct_absorption_at_589_nm_per_μm": 0, "efficiency_of_an_ideal_solar_cell_0.5_μm_thick_by_direct_absorption_percent": 0.0}, "ground_state": {"method": "r²SCAN+U", "program": "dft", "energy_above_hull_meV_per_atom": 0, "magnetic_order": "antiferromagnetic"}, "notes_on_the_results": {"notes": ["Every transition is moved up by 1.64 eV, which makes the least direct gap 4.42 eV, as in HSE06. That is also its band gap, to within 0.02 eV.", "The transition across r²SCAN+U's least direct gap is forbidden or nearly so: its Kane energy 2|p|²/m is under 0.01 eV. No transition at that point up to 3.0 eV higher has a mean Kane energy of 1 eV. But absorption is strong just above that gap, so the transition across the least direct gap doesn't describe the edge.", "The polarisations' onsets lie close together: their spread, from where one reaches 1 per μm to where all do, is 0.01 eV.", "Up to 11 eV, the mean ε₂, smoothed, has 7 peaks, of which the lowest in energy and the most prominent are 0.58 at 4.5 eV, 2.8 at 5.4 eV, 2.1 at 6.5 eV and 2.7 at 7.8 eV."]}, "run_times": {"this_property": ["HSE06 single point with band energies (24 atoms, 32 k-points, bands at 6 k-points, spin-polarised): 84 s on 16 vCPUs (AMD EPYC).", "r²SCAN+U single point with independent-particle optics, 2 runs (24 atoms, 150 k-points, spin-polarised): 56 s (1 k-point for the optics, 55 empty bands) and 11 min (81 empty bands) on 16 vCPUs (AMD EPYC).", "Together these used 3.5 vCPU-hours."]}}